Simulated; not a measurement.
{"formula": "BaPd2Si", "space_group": "P6_3/mmc", "property": "Bader charges", "method": {"name": "r²SCAN, with Bader's analysis of the density", "program": "our DFT code", "known_error": "In our tests on over 100 crystals, our DFT code's and VASP's mean charges of an element differed by 0.01 e in the median, and by about 0.3 e at most, in perchlorates, where our DFT code's match a calculation with all the electrons."}, "notes": ["A Bader charge is not an oxidation state: in a salt it's usually smaller, and in an alloy it also counts how the atoms share the space.", "Our own script averages the atoms' charges, and gives any maximum of the density on a bond between two like atoms of a non-metal or metalloid to those atoms.", "Electrons between the atoms, as in an electride, count as an atom's unless the density has a maximum there."], "values": {"mean_charges_e": {"Ba": 1.27, "Pd": -0.7, "Si": 0.13}, "mean_basin_volumes_Å3": {"Ba": 27.9, "Pd": 21.9, "Si": 19.3}}, "structure": {"cell": {"a": 4.309, "c": 11.311}, "sites": [["Ba", "2c", "1/3", "2/3", 0.25], ["Pd", "4f", "1/3", "2/3", 0.5443], ["Si", "2a", 0, 0, 0]], "relaxed_in": "r²SCAN", "starting_structure": "a calculated one from the Alexandria database"}, "ground_state": {"method": "r²SCAN", "program": "our DFT code", "energy_above_hull_meV_per_atom": 48, "magnetic_order": "none"}, "notes_on_the_results": {"notes": ["The remaining notes are on the crystal's structure and ground state.", "Another structure of this formula, one from OQMD in space group Pnma, lies 44 meV per atom below the crystal."]}, "run_times": {"this_property": ["Our DFT code, r²SCAN single point with Bader charges (8 atoms, 720 k-points): 24 s on 4 vCPUs (Intel Xeon)."]}}